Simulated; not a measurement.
{"fragment": "SiH3SiH2", "formula": "Si2H5", "covered_by": "O*, 13 in the cell, or 13.4 a nm²", "face": "CsCl-type RuSi(110)", "about": "Part of a network of reactions for the thermal atomic layer deposition of RuSi on itself. The slab was cut from the crystal at rev-vdW-DF2's lattice (a = 2.931 Å), and is 6.3 Å thick, with its lowest 50% of atoms held and Ru and Si outermost. In rev-vdW-DF2 it had the lowest surface energy of 8 endings of 5 low-index faces that aren't polar, each in its smallest cell, at chemical potentials midway between those of the film's equilibria with its two neighbouring solids. In rev-vdW-DF2's tests of this slab with Cl, CO and an adatom, a finer k-mesh than the energies' moved an energy of adsorption by up to 0.03 eV (1.5%), a wider cell (where the site was the same) by 0.02 eV (1.1%), and more held layers by 0.04 eV (2.2%), where the percentages are of those energies' mean size. The film is taken to be this form of the crystal, though it may grow in another, or be amorphous.", "method": "Plane-wave PAW DFT in our DFT code. rev-vdW-DF2 made the structures and vibrations, from starts that learned potentials proposed, and r²SCAN+rVV10, optB88-vdW and RPBE are single points on those structures. optB88-vdW is close kin to rev-vdW-DF2, so their agreement shows little. RPBE has no dispersion, so it binds large fragments too weakly, to the slab and to each other. A star marks what is adsorbed. Energies are electronic, with no zero-point energy unless they say so. PET-MAD ran with D3 dispersion. The slab is Ru32Si32, with its lowest 32 atoms held, in a cell of 0.97 nm² by 25 Å, with a dipole correction. Its k-mesh is 2×2 shifted for structures and 3×3 for energies, which are extrapolated from a Gaussian smearing of 0.2 eV. Each energy had a search for lower electronic states. rev-vdW-DF2's also tested for a magnet, and the other methods have spin only where it found one. In a bond or a structure the slab's atoms are marked (s) and the layer's (l), and z is from the slab's highest atom under the layer alone. Atoms count as bonded within 1.22 times the sum of their covalent radii plus 0.1 Å, and hollows of different stacking aren't told apart. Wavenumbers are with the slab held still, so by the reduced mass the stretch of a bond to one of its atoms is too low, by up to about half where that atom is much the lighter. The layer is held still too, so the stretch of a heavy atom's bond to one of its light atoms can be several times too low. The layer's copies are spectators, and whatever the equation names is added to them. Every structure has that same count, which stay whole on the slab but are arranged anew, and its energy is taken against the layer alone, as its own search arranged it, which needn't be the lowest way. What is added can squeeze the spectators into the rest of a small cell, which can cost more than on a wide face at this coverage. Only a metal atom that is added, bare or in a complex, may bond to spectators, and not if one of its ligands is their like. Any other bond to one counts as another species, and so as another step. Whether such a layer would form, or last at a process's temperature, isn't tested here.", "the_layer_alone_in_rev-vdW-DF2": {"copies_by_their_bonds": {"O to 2 Ru and 1 Si": 5, "O to 2 Si": 5, "O to 1 Ru and 2 Si": 2, "O to 1 Ru and 1 Si": 1}, "copies_under_a_slab_atom": 1, "it_rebuilds_the_face": "It moves atoms of the slab by up to about 1.5 Å."}, "known_errors": ["Against 9 binding energies of H, O and small molecules on Ru, Rh and Ir, derived from measurements, the mean absolute error was 0.33 eV (29% of the mean size) in rev-vdW-DF2, 0.49 (43%) in r²SCAN+rVV10, 0.33 (29%) in optB88-vdW and 0.29 (25%) in RPBE. In rev-vdW-DF2, all of them were too strong. RPBE's error is mostly that of NH₃ and two alkanes, which it binds too weakly or not at all. In rev-vdW-DF2, 7 differences between them of over 0.2 eV (0.61 on average) were 25% off, and 100% had the right sign. So rev-vdW-DF2 missed our pass mark (0.2 eV and 25%, with differences under 50% off and 85% right in sign). Trends between faces are barely tested. No measured case had a halogen, a precursor or a large ligand, or was on Mo or a compound.", "That check is of clean faces. Among spectators only two values were checked, water's binding among O on Ru and CO's barrier to burning among O on Rh (with 0.44 of a layer, against the measured 0.5), and the mean absolute error was 0.18 eV (20% of the mean size) in rev-vdW-DF2, 0.33 (37%) in r²SCAN+rVV10, 0.18 (21%) in optB88-vdW and 0.27 (30%) in RPBE. These are too few for a pass.", "A lower arrangement may exist. A fragment that is no step's reactant has seldom had such a start.", "Of 161 random states and tops on covered faces, a search twice as long from another seed found one lower by over 0.1 eV for 29 (18%), by 1.12 eV at most, and only a higher one for 25. It found one for 1 of the 2 that had none.", "In 14 random cases with no spin in the narrower cells, VASP's r²SCAN+rVV10 gave the saddles' heights over their two ends within 0.008 eV of this program's on average (1.0% of their mean size), and 0.04 eV at worst."], "search": "The learned potential PET-MAD relaxed 128 starts, and then 96 changes to the lowest. One more had DFT's state on the clean face, held while the spectators settled. Some were set aside, as it bonded to a spectator (76 starts); one of the slab's atoms left its site (11 starts); two spectators came within bonding distance (7 starts); it broke up (1 start). Another learned potential relaxed the lowest again. DFT relaxed 6 of the proposed structures.", "reaction": "2 SiH4(g) → SiH3SiH2* + 1.5 H2(g)", "its_energy_eV": {"covered": {"r²SCAN+rVV10": -0.33, "optB88-vdW": -0.1, "RPBE": 0.97, "signs": "differ, but only by RPBE's"}, "clean": {"rev-vdW-DF2": -2.38, "r²SCAN+rVV10": -2.55, "optB88-vdW": -2.12, "RPBE": -1.42}}, "rise_from_the_clean_face_eV": {"rev-vdW-DF2": 2.25, "r²SCAN+rVV10": 2.22, "optB88-vdW": 2.02, "RPBE": 2.39, "range": "0.37 eV, 17% of their mean size (0.23 eV without RPBE)", "signs": "agree"}, "in_rev-vdW-DF2": {"bonded": "Si to 1 Ru and 1 Si", "bonded_on_the_clean_face": "Si to 2 Ru and 2 Si; Si to 2 Ru; H to 1 Ru", "bonds_to_the_slab_Å": {"Si1–Ru(s)": [2.56], "Si1–Si(s)": [2.84]}, "own_bonds_Å": {"Si1–H2": 1.51, "Si1–H3": 1.5, "Si1–Si4": 2.36, "Si4–H5": 1.5, "Si4–H6": 1.49, "Si4–H7": 1.49}, "bader_charge_e": 0.25, "bader_charges_e": {"Si1": 1.32, "H2": -0.63, "H3": -0.62, "Si4": 2.07, "H5": -0.64, "H6": -0.63, "H7": -0.63}, "work_function_eV": {"the_layer_alone": 5.73, "with_it": 5.81}, "wavenumbers_cm-1": "56 79 132 155 211 236 388 425 487 518 674 706 832 895 909 920 2066 2115 2123 2175 2191", "to_the_nearest_spectators_Å": ["H2–O(l) 2.99", "Si1–O(l) 3.03", "H7–O(l) 3.04"], "structure_Å": "Si1 0.00 0.00 1.03; H2 1.40 -0.53 1.21; H3 0.03 1.37 1.62; Si4 -1.33 -1.38 2.42; H5 -1.13 -0.71 3.74; H6 -0.77 -2.75 2.49; H7 -2.79 -1.38 2.11; Si(s) 1.61 0.43 -1.27; Ru(s) -0.80 0.47 -1.36; O(l) 3.24 -2.79 0.53; O(l) -1.14 2.33 -0.54; O(l) -5.09 -0.40 0.37"}, "doubts": ["Some of these results are doubtful; see the notes after them."], "notes_on_the_results": {"doubts": ["SiH3SiH2*, with the layer, moves an atom of the slab by about 1.86 Å, so it doesn't simply lie on the face as that was cut.", "SiH3SiH2* on the clean face is 0.63 eV higher in rev-vdW-DF2 in the lowest pose found with no bond past the usual limit.", "In rev-vdW-DF2 1 of 6 starts of SiH3SiH2* on the clean face didn't stay as they were. The lowest of those became SiH2SiH2* + H*, 0.37 eV above the given state, which may be short-lived."]}, "run_times": ["a search for a fragment's layers with the learned potential PET-MAD (84 atoms): 2,364 s on 16 vCPUs (AMD EPYC).", "anneals by molecular dynamics, and relaxations with a learned potential, and not DFT (77 atoms): 100 s on one shared H100.", "relaxations with a learned potential, and not DFT, 2 runs (77 to 84 atoms): 1 to 2 s each on one shared H100.", "rev-vdW-DF2 relaxation of a slab in our DFT code, 11 runs (77 to 84 atoms): 63 to 187 s each on 16 vCPUs (AMD EPYC, Intel Xeon).", "rev-vdW-DF2 single point on a slab in our DFT code, with a search for lower electronic states, 4 runs (77 to 84 atoms): 57 to 746 s each on 16 vCPUs (AMD EPYC, Intel Xeon).", "a search for a fragment's poses with the learned potential PET-MAD (71 atoms): 102 s on 16 vCPUs (AMD EPYC).", "a search for a fragment's poses among spectators with the learned potential PET-MAD (84 atoms): 1,264 s on 16 vCPUs (Intel Xeon).", "a search for spectators' places around a held fragment with the learned potential PET-MAD (84 atoms): 249 s on 16 vCPUs (AMD EPYC).", "r²SCAN+rVV10 single point on a slab in our DFT code, with a search for lower electronic states, 2 runs (77 to 84 atoms): 114 to 197 s each on 16 vCPUs (AMD EPYC, Intel Xeon).", "optB88-vdW single point on a slab in our DFT code, with a search for lower electronic states, 2 runs (77 to 84 atoms): 37 to 47 s each on 16 vCPUs (AMD EPYC, Intel Xeon).", "RPBE single point on a slab in our DFT code, with a search for lower electronic states, 2 runs (77 to 84 atoms): 25 to 38 s each on 16 vCPUs (AMD EPYC, Intel Xeon).", "rev-vdW-DF2 force constants of an adsorbate by finite differences in our DFT code, 2 runs (84 atoms): 239 to 520 s each on 16 vCPUs (Intel Xeon)."]}